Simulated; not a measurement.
{"formula": "Ca2PdZn7", "space_group": "P-4m2", "property": "orbital make-up of the electronic states", "method": {"name": "r²SCAN, with Löwdin's projections of the states", "program": "our DFT code", "known_error": "In our tests on 61 crystals, our DFT code and VASP agreed within 0.05 eV on a centre and 1 point on a share nine times in ten, but another choice of orbitals often changes a share by 10 to 60% of itself, and typically moves a centre by 0.1 eV, or by 0.3 for an early metal's d and 0.7 for a metal's p."}, "notes": ["Our DFT code projects the states on free atoms' orbitals, made orthogonal by Löwdin's method, and our own script averages over energy, so counts and shares are approximate.", "A shell's centre is the mean energy of the middle 80% of its filled states, over all its element's atoms, and its marks are the means around their 10% and 90% points. Its count includes its share of the bonds, so a formally empty shell has one too.", "In our tests against measurement (in arXiv:1505.05245 and arXiv:2007.11150), r²SCAN put the d states of Zn and Cd 1.6 to 3.2 eV too high.", "Energies are from the Fermi level, and states are counted down to −12 eV, or −17 for Zn 3d. A shell may have gaps between its marks, so its centre is a mean and needn't be a level. Weight in a distant band can pull a mark far out, and the centre too.", "Densities of states are of both spins, and are converged to about 5%, except beside narrow peaks and in dips. Those at the Fermi level are averaged over about 0.1 eV, so beside a steep edge they take in its tail.", "The empty d shell of Ca is projected on for the shares, and not for the counts.", "The d shell of Ca is wide enough to take in part of the neighbours' states, so its weight at the Fermi level can be too high."], "caution": "Some of these results are doubtful; see the notes after them.", "structure": {"cell": {"a": 4.135, "c": 10.785}, "sites": [["Ca", "2g", 0, 0.5, 0.2521], ["Pd", "1a", 0, 0, 0], ["Zn", "1b", 0.5, 0.5, 0], ["Zn", "1c", 0.5, 0.5, 0.5], ["Zn", "1d", 0, 0, 0.5], ["Zn", "2g", 0, 0.5, 0.6352], ["Zn", "2g", 0, 0.5, 0.8646]], "relaxed_in": "r²SCAN", "starting_structure": "a calculated one from the Alexandria database"}, "values": {"filled_shells": {"Pd 4d": {"electrons_per_atom": 9.6, "centre_eV": -3.06, "lower_mark_eV": -4.6, "upper_mark_eV": -2.0}, "Zn 3d": {"electrons_per_atom": 10.0, "centre_eV": -7.46, "lower_mark_eV": -7.9, "upper_mark_eV": -6.9}}, "states_at_the_fermi_level_per_eV_per_atom": 0.38, "mean_states_per_eV_per_atom_in_ranges_from_the_fermi_level": {"−1.5 to 0 eV": 0.41, "−0.3 to 0 eV": 0.43, "0 to 0.3 eV": 0.4, "0 to 1.5 eV": 0.4}, "shares_at_the_fermi_level_percent": {"Ca 3d": 28, "Pd 4d": 4, "Zn 3d": 1, "the rest": 67}, "states_at_the_fermi_level_per_eV_per_atom_of_its_element": {"Ca 3d": 0.53, "Pd 4d": 0.16, "Zn 3d": 0.007}}, "ground_state": {"method": "r²SCAN", "program": "our DFT code", "energy_above_hull_meV_per_atom": 48, "magnetic_order": "none"}, "notes_on_the_results": {"notes": ["Within 1.5 eV of the Fermi level the density of states, per eV and atom and averaged over about 0.1 eV, is highest (0.46) at −0.30 eV. Within 1.5 eV of the Fermi level it is lowest (0.30) at the lower end of that range.", "The rest of the states lies in shells that aren't named, such as most elements' outer s, or in no orbital, as between the atoms. At the Fermi level it is so large that the named shells are a poor description. Most metals' empty p shells aren't projected on, so their neighbours' counts and shares take in part of that weight."]}, "run_times": {"this_property": ["Our DFT code, r²SCAN single point with density of states, 2 runs (10 atoms, 324 k-points, 1,536-point k-mesh for the density of states): 25 to 28 s each on 16 vCPUs (AMD EPYC).", "Of these, the runs added for the analysis of the shells (methods run: r²SCAN) used 6.7 vCPU-minutes.", "Of these, the runs added for the analysis of the Fermi level (methods run: r²SCAN) used 7.5 vCPU-minutes.", "A calculation may also rest on runs that weren't added for it."]}}